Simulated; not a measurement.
{"formula": "SrIrSiO6", "space_group": "P312", "property": "effective masses", "method": {"name": "r²SCAN without spin–orbit coupling or phonons, as the bare bands' conductivity masses, averaged over each edge's carriers at 300 K", "program": "The DFT code and BoltzTraP2 26.3.1", "known_error": "We have no test on magnets or on bands as narrow as its holes', whose masses depend strongly on the functional, and whose real carriers often hop as small polarons."}, "notes": ["A carrier's mass is the harmonic mean over directions.", "The distance to the next band is the least at one k-point, among the states within 0.1 eV of the edge.", "The masses are averaged over magnetic domains.", "Spin–orbit coupling on its heavy atoms can change the masses markedly.", "The moments are held in their order, which a real crystal may have lost at 300 K. Another order, even of nearly the same energy, can halve or double a heavy mass.", "The remaining notes are on the crystal's structure and ground state.", "The magnetic orders were compared without spin–orbit coupling, which is strong on Ir, and can change which is lowest.", "r²SCAN can choose the wrong magnetic order, or give one to a crystal that really has none."], "caution": "Some of these results are doubtful; see the notes after them.", "structure": {"cell": {"a": 4.951, "c": 5.405}, "sites": [["Sr", "1a", 0, 0, 0], ["Ir", "1d", "1/3", "2/3", 0.5], ["Si", "1f", "2/3", "1/3", 0.5], ["O", "6l", 0.386, 0.0212, 0.3124]], "relaxed_in": "r²SCAN", "starting_structure": "a calculated one from the Alexandria database"}, "values": {"electron_mass_mₑ": 2.3, "electron_masses_by_direction_mₑ": {"in the ab plane": 2.0, "along c": 2.9}, "electron_density_of_states_mass_mₑ": 2.3, "effective_density_of_conduction_states_at_300_K_per_cm3": 8.5e+19, "distance_to_the_next_conduction_band_of_its_spin_eV": 0.49, "hole_mass_mₑ": 14, "hole_masses_by_direction_mₑ": {"in the ab plane": 11, "along c": 31}, "hole_density_of_states_mass_mₑ": 10, "effective_density_of_valence_states_at_300_K_per_cm3": 7.9e+20, "distance_to_the_next_valence_band_of_its_spin_eV": 0.16}, "ground_state": {"method": "r²SCAN", "program": "dft", "energy_above_hull_meV_per_atom": 76, "magnetic_order": "antiferromagnetic"}, "notes_on_the_results": {"notes": ["The gap of these bands, 0.48 eV, is well under HSE06's, 1.67, but HSE06 can overstate the gaps of such compounds, so either may be the nearer.", "The real crystal may be a metal, without these band edges.", "The magnetic cell is twice as large as the crystal's primitive cell. That folds the bands, so the next band can be the same one, brought from another wavevector.", "The remaining notes are on the crystal's structure and ground state.", "Without a U, the gap in r²SCAN of a compound with moments on an open d shell can be several times too narrow."]}, "run_times": {"this_property": ["r²SCAN single point with band energies, 5 runs (18 atoms, 168 k-points, spin-polarised): from 23 s (bands at 73 k-points) to 81 s (bands at 320 k-points) on 16 vCPUs (AMD EPYC), summing to 4.0 min.", "BoltzTraP2, band interpolation and Boltzmann transport (18 atoms, 8 bands, 518 irreducible k-points): 8 s on 4 vCPUs (AMD EPYC).", "Together these used 64 vCPU-minutes."]}}